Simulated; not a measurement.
{"formula": "SrBi2Nb2O9", "space_group": "Cmc2_1", "property": "point defect", "of": {"defect": "N on O's site", "site": ["O", "8b", 0.0847, 0.4754, 0.1987]}, "method": {"name": "DD-RSH-CAM supercell at one k-point, with the atoms held where r²SCAN left them after a search in PBEsol, and corrected for its size", "program": "VASP 6.6.1, with our DFT code for the band gap and the permittivities, and pydefect 0.10.1 for the correction", "known_error": "Four deep acceptors' levels were 0.4 to 1.2 eV deeper than measured."}, "caution": "Some of these results are doubtful; see the notes after them.", "values": {"host_band_gap_eV": 4.33, "stable_charges": [3, 2, -1], "further_charges_may_be_stable": true, "transition_levels": [{"charges": "+3/+2", "above_valence_band_eV": 1.81, "below_conduction_band_eV": 2.53}, {"charges": "+2/-1", "above_valence_band_eV": 2.0, "below_conduction_band_eV": 2.34}]}, "structure": {"cell": {"a": 24.981, "b": 5.573, "c": 5.591}, "sites": [["Sr", "4a", 0, 0.25, 0], ["Bi", "8b", 0.1998, 0.2188, 0.078], ["Nb", "8b", 0.0835, 0.2504, 0.4966], ["O", "4a", 0, 0.297, 0.4636], ["O", "8b", 0.0675, 0.0188, 0.7378], ["O", "8b", 0.0847, 0.4754, 0.1987], ["O", "8b", 0.1567, 0.1833, 0.4613], ["O", "8b", 0.2501, 0.479, 0.2829]], "relaxed_in": "r²SCAN", "starting_structure": "a calculated one from the Materials Project"}, "ground_state": {"method": "r²SCAN", "program": "our DFT code", "energy_above_hull_meV_per_atom": 0, "magnetic_order": "none"}, "notes_on_the_results": {"notes": ["Charges from +3 to −1 were calculated, in a supercell of 112 atoms whose images lie 11.2 Å apart. There, at one mean-value k-point, away from Γ, VASP relaxed 22 defect structures with PBEsol, and then, with r²SCAN, the best at each charge that the defect held. A relaxation stops, often at its first step in the second functional, once it is predicted to gain under 4 meV more in the first or 8 meV in the second, and that gain is counted. One that runs out of steps may have up to 50 meV left. The size correction (after Kumagai and Oba) uses a static permittivity of 49 to 185 by axis. Of three sites it is on the one that is lowest at a charge of −1, by 0.05 and 0.39 eV in PBEsol. Its other charges were started only there, and on another site its levels may differ. Of the five sites that O has, only three were calculated.", "VASP then ran DD-RSH-CAM on five of the defect's structures and on the perfect cell, with the atoms held. Those are the states that were stable in r²SCAN or might become so, and the hybrid hasn't tested any other charge. The valence-band top is the perfect cell's highest level, moved by r²SCAN's step from its k-point to the true top, and the gap of 4.3 eV is DD-RSH-CAM's by our DFT code. These values leave out spin–orbit coupling, which widens the ground state's gap by 0.02 eV. DD-RSH-CAM's share of exact exchange falls from 100% at short range to 18% at long range, which is the inverse of the crystal's electronic permittivity, and is half way between at 0.4 Å. Where a band edge is made of d levels whose shell isn't full, DD-RSH-CAM's gap can be far too wide: by 1 to 3 eV in the monoxides from MnO to NiO (Liu et al., 2020, J. Phys.: Condens. Matter 32, 015502). In our tests it is 0.7 eV too wide in TiO₂, whose shell is empty, and in LiCoO₂, whose cobalt has no moment, it is 6.5 eV where HSE06 gives 4.2.", "As the Fermi level rises through the gap, the defect's charge goes from +3 to +2, then −1. (+3/+2) lies 1.81 eV above the valence-band top and 2.53 eV below the conduction-band bottom. (+2/−1) lies 2.00 eV above the valence-band top and 2.34 eV below the conduction-band bottom. It takes more than one electron at once (negative U), and there the charge +1 lies 0.17 eV higher and 0 lies 0.21 eV higher.", "Counting from the valence-band top, the study from r²SCAN's energies, in HSE06's gap of 3.6 eV, has (+3/−1) at 1.36 eV. That puts (+3/−1) 2.28 eV below HSE06's conduction-band bottom.", "At a charge of −1, it has 2 Nb at 1.89 to 1.98 Å, where O had 2 Nb at 1.90 to 2.08 Å. At a charge of +2, with one unpaired electron and 78% of the atoms' spin on one N and one O, it has 1 O at 1.34 Å and 1 Nb at 2.15 Å, where O had 2 Nb at 1.90 to 2.08 Å (of which 1 Nb is now 2.15 Å away), and one O atom has moved 1.7 Å towards the defect's site. At a charge of +3, with two unpaired electrons and 59% of the atoms' spin on one N, it has 1 O at 1.28 Å, where O had 2 Nb at 1.90 to 2.08 Å (of which 2 Nb are now 2.30 to 3.05 Å away), and lies 1.1 Å off the site.", "At a charge of +3, DD-RSH-CAM leaves a force of 1.4 eV/Å, net of any in the perfect cell, on an atom, so that state might gain up to some tenths of an eV by relaxing.", "No charge more positive than +3 was calculated, though it may reach one, so a level may be missing. Each charge's spin was chosen at a k-point that splits degenerate levels, and in PBEsol unless another came close there, so a higher one may be the true one. Only the nearest neighbours are listed, so longer bonds may be left out.", "The remaining notes are on the crystal's structure and ground state.", "Without spin–orbit coupling, a wide gap in r²SCAN of an oxide of Bi is typically within about 10% of the measured edge of absorption."]}, "run_times": {"this_property": ["Our DFT code, r²SCAN DFPT permittivity and Born charges with their ground state (28 atoms, 48 k-points, further k-points of its own for the field's response): 33 s on 16 vCPUs (AMD EPYC).", "Our DFT code, RPA@r²SCAN dielectric matrix at one q-point with its ground state (28 atoms, 4 k-points, 1,623 empty bands, 150 eV screening cutoff): 99 s on 16 vCPUs (AMD EPYC).", "Our DFT code, DD-RSH-CAM single point (28 atoms, 36 k-points): 2.2 min on 16 vCPUs (AMD EPYC).", "Our DFT code, DD-RSH-CAM's screened stand-in single point with band energies (28 atoms, 36 k-points, bands at 1 k-point): 5.9 min on 16 vCPUs (AMD EPYC).", "Our DFT code, r²SCAN single point (28 atoms, 36 k-points): 16 s on 4 vCPUs (Intel Xeon 6975P-C).", "Our DFT code, HSE06 single point (28 atoms, 36 k-points): 2.2 min on 16 vCPUs (AMD EPYC).", "Our DFT code, HSE06 single point with band energies (28 atoms, 36 k-points, bands at 1 k-point): 3.3 min on 16 vCPUs (AMD EPYC).", "Our DFT code, r²SCAN single point with band energies (28 atoms, 72 k-points, bands at 4 k-points): 15 s on 16 vCPUs (AMD EPYC).", "Our DFT code, r²SCAN DFPT Γ-point phonons, permittivity and Born charges with their ground state (28 atoms, 48 k-points, further k-points of its own for the field's response): 3.0 min on 16 vCPUs (AMD EPYC).", "pydefect, finite-size charge corrections, 29 runs: 2 to 4 s each on 4 vCPUs, summing to 78 s.", "Its runs, timed or not, include those on the perfect crystal, and the semilocal search for the defect's structures."]}}